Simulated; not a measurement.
{"title": "On Cu(111) with an adatom, one Cu atom takes 2 Cl and then 2 PMe₃", "sort": "ligands on a metal's adatom", "process": "A model of a step in thermal atomic layer etching. Materials and reagents are varied systematically, so this pair needn't be a known or workable etch.", "surface": "Cu(111) with an adatom. The reacting atom is the added Cu. It starts with 3 Cu as neighbours.", "notation": "Each energy is that of its equation's right side less the left, so it's negative where energy is released. What isn't in square brackets is a gas. PMe₃ is trimethylphosphine.", "series": [{"series": "On metals with an adatom, a metal atom takes 2 Cl and then 2 PMe₃", "what_changes": "the surface", "here": "Cu(111) with an adatom"}, {"series": "On a face-centred cubic metal's (111) face with an adatom, a metal atom takes 2 Cl and then 2 PMe₃", "what_changes": "the metal", "here": "Cu"}, {"series": "On Cu(111) with an adatom, one Cu atom takes 2 Cl and then 2 of a neutral base", "what_changes": "the ligand", "here": "PMe₃"}, {"series": "On Cu(111) with an adatom, one Cu atom takes 2 Cl and then one PMe₃ after another", "what_changes": "their number", "here": 2}], "method": {"slab": "The slab was cut from the crystal at r²SCAN+rVV10's lattice, with 3 atomic layers, of which the lowest is held at the bulk's places. One further atom sits where the crystal would go on. For this record DFT relaxed all but the 25 held atoms of the slab's 76 (Cu₇₆), in a periodic cell of 12.59 by 12.59 Å at 60° (1.37 nm²) that is 25 Å high.", "dft": "Plane-wave PAW DFT in our DFT code, with a cutoff of 570 eV (around which the plane waves fade out), a 3×3 mesh of k-points centred on Γ, Gaussian smearing of 0.1 eV and a dipole correction. Each gas is one molecule in a box, at the same cutoff. Structures were converged on r²SCAN+rVV10's own forces, to 0.03 eV/Å unless a doubt says otherwise, by our optimiser, in which a learned potential only chooses the next point. Each energy is then a single point with a search for lower electronic states, magnetic ones included. The values in rev-vdW-DF2 and RPBE are such single points on r²SCAN+rVV10's structures, and not those methods' own minima or saddles. RPBE has no dispersion term, so can put a state that dispersion binds, as it does a large adsorbed molecule, far too high.", "search": "Each changed surface was searched with the potential PET-MAD-S 1.6, learned from r²SCAN without spin, with D3(BJ) added, in 144 to 192 relaxations from random starts, short hot dynamics and ligands placed anew. The lowest forms were then annealed and ranked again by a second learned potential, for further starts. Only forms in which every ligand is whole and bonded to the reacting atom, and no other metal atom has moved by over 1.6 Å, were counted. Each ligand also had to be no more than 0.3 Å further from the adatom than from the terrace. Molecules' shapes and spins were searched with the learned potential OrbMol-v2. DFT relaxed the lowest one or few of each, and its own lowest is given. A lower form may exist.", "crystal": "The bulk crystal is Cu in the space group Fm-3m, relaxed in r²SCAN+rVV10, with a 22×22×22 mesh of k-points."}, "known_errors": ["This sort of step hasn't been checked against measurements on surfaces.", "A search with twice the effort and another seed led DFT to a form of one of the changed surfaces over 0.1 eV lower in 11 of 46 repeated cases (by up to 1.33 eV). Those repeats were made without any deeper search. On halides, slabs with 1.5 to 2.1 times the atoms changed 12 cases' energies by 0.076 eV on average (2.1% of their mean size), and by at most 0.22. VASP, on the same structures and where it found the same total moments, changed 26 cases' energies by 0.035 eV on average (1.3% of their mean size), and by at most 0.18. A finer k-mesh changed 24 cases' energies by 0.007 eV on average (0.2% of their mean size), and by at most 0.08.", "Molecules and crystals passed our check of the changes between like cases, against measured or tabulated enthalpies, which include the vibrations that these energies lack. r²SCAN+rVV10's mean errors, with their shares of the enthalpies' mean size, were 0.17 eV (5%) for 19 sublimations of halides, 0.10 eV (9%) for 13 gaseous dimers and adducts, 0.31 eV (33%) for 9 gas reactions that each exchange two to four F for Cl (half of it from InF₃ alone) and 0.33 eV (35%) for 4 reactions that form gaseous acetylacetonates. In the first two groups its values mostly lie above the enthalpies. On r²SCAN+rVV10's structures the four shares were 4, 8, 50 and 52% in HSE06-D3(BJ); 11, 10, 39 and 46% in rev-vdW-DF2; 43, 42, 41 and 53% in RPBE; 4, 5, 35 and 24% in ωB97M-V.", "Energies are electronic ones, extrapolated to no smearing, with no zero-point, thermal or entropy terms and no spin–orbit coupling. They hold for this slab and coverage, and the slab's size wasn't varied for this case.", "These are differences between minima. No barrier was calculated, nor any decomposition of the ligands, and each gas is the one written molecule, though some would condense or form larger ones."], "doubts": ["Some of these results are doubtful; see the notes after them."], "values": [{"quantity": "energy to take up the last ligand", "definition": "[the surface with 2 Cl and 1 PMe₃ on its Cu atom] + PMe₃ → [the surface with 2 Cl and 2 PMe₃ on its Cu atom]", "eV": {"r²SCAN+rVV10": -0.8, "rev-vdW-DF2": -0.69, "RPBE": -0.06}, "agreement": "The 2 methods with dispersion agree on the sign, and span 0.11 eV, or 14% of r²SCAN+rVV10's value. RPBE, without dispersion, has the same sign as r²SCAN+rVV10."}, {"quantity": "energy for the atom to leave with its ligands", "definition": "[the surface with 2 Cl and 2 PMe₃ on its Cu atom] → [the surface without its Cu atom] + CuCl₂(PMe₃)₂", "eV": {"r²SCAN+rVV10": 2.94, "rev-vdW-DF2": 2.46, "RPBE": 0.6}, "agreement": "The 2 methods with dispersion agree on the sign, and span 0.48 eV, or 16% of r²SCAN+rVV10's value. RPBE, without dispersion, has the same sign as r²SCAN+rVV10."}, {"quantity": "energy of the whole removal from this site", "definition": "[the starting surface] + 2 HCl + 2 PMe₃ → [the surface without its Cu atom] + CuCl₂(PMe₃)₂ + H₂", "eV": {"r²SCAN+rVV10": -2.55, "rev-vdW-DF2": -2.14, "RPBE": -1.62}, "agreement": "The 2 methods with dispersion agree on the sign, and span 0.41 eV, or 16% of r²SCAN+rVV10's value. RPBE, without dispersion, has the same sign as r²SCAN+rVV10."}, {"quantity": "energy of the whole removal from the bulk crystal", "definition": "[one Cu atom's share of the bulk crystal] + 2 HCl + 2 PMe₃ → CuCl₂(PMe₃)₂ + H₂", "eV": {"r²SCAN+rVV10": -1.58, "rev-vdW-DF2": -1.31, "RPBE": -0.9}, "agreement": "The 2 methods with dispersion agree on the sign, and span 0.27 eV, or 17% of r²SCAN+rVV10's value. RPBE, without dispersion, has the same sign as r²SCAN+rVV10."}], "notes": ["In the search for the surface with 2 Cl and 1 PMe₃ on its Cu atom, the learned potential met a form 0.11 eV below its own lowest, in which a ligand was no longer bonded to the reacting atom, and which DFT didn't calculate. That form was passed over, so the state may be metastable.", "In the search for the surface with 2 Cl and 2 PMe₃ on its Cu atom, the learned potential met a form 1.33 eV below its own lowest, in which a ligand was no longer bonded to the reacting atom, and which DFT didn't calculate. That form was passed over, so the state may be metastable."], "states": {"about": "All of these are r²SCAN+rVV10's, unless a key names another method. An atom's number is its place in the cell, and a bonded neighbour is any atom within about 1.3 times the sum of the covalent radii. Atoms' moments are Hirshfeld's. Where a molecule has no bound empty level, its LUMO is a state of its box. A d band's centre is taken from 10 eV below the Fermi level to 5 eV above. The dipole is the whole cell's, and is positive where its positive end is on top. Numbers differ from state to state. Positions are those of the reacting atom, its ligands and their bonded neighbours, or of the atoms around a vacancy, with the vacuum along +z.", "each": [{"state": "the starting surface", "formula": "Cu₇₆", "bonded_neighbours_Å": {"Cu76": "Cu64 2.35, Cu68 2.35, Cu63 2.36"}, "bonds_that_tie_it_to_the_surface_Å": {"Cu76": [2.35, 2.35, 2.36]}, "bader_charges_e": {"Cu76": 0.03}, "work_function_eV": 4.63, "d_band_centres_from_the_fermi_level_eV": {"Cu76": -1.97}, "dipole_e_Å": 0.21, "positions_Å": "Cu63 7.53 4.35 10.07; Cu64 10.09 4.35 10.07; Cu68 8.81 6.57 10.07; Cu76 8.82 5.09 11.90"}, {"state": "the surface with 2 Cl and 1 PMe₃ on its Cu atom", "formula": "Cu₇₆PC₃H₉Cl₂", "other_starts_relaxed_by_dft_lie_higher_by_eV": [0.0], "bonded_neighbours_Å": {"Cu76": "P78 2.19, Cl91 2.28, Cu63 2.43, Cu68 2.48, Cu64 2.49"}, "bonds_that_tie_it_to_the_surface_Å": {"Cu76": [2.43, 2.48, 2.49]}, "ligands'_bonds_to_metal_atoms_Å": ["Cl: Cl77–Cu68 2.60, Cl77–Cu69 2.40, Cl77–Cu73 2.39, Cl77–Cu76 2.80", "PMe₃: P78–Cu76 2.19", "Cl: Cl91–Cu67 2.33, Cl91–Cu76 2.28"], "rise_from_its_starting_place_Å": 0.11, "bader_charges_e": {"Cu76": 0.33, "Cl77": -0.59, "P78": 1.81, "Cl91": -0.58, "sum over the ligands": -0.91}, "work_function_eV": 3.94, "d_band_centres_from_the_fermi_level_eV": {"Cu76": -2.52}, "dipole_e_Å": 0.69}, {"state": "the surface with 2 Cl and 2 PMe₃ on its Cu atom", "formula": "Cu₇₆P₂C₆H₁₈Cl₂", "other_starts_relaxed_by_dft_lie_higher_by_eV": [0.0, 0.0], "bonded_neighbours_Å": {"Cu76": "P90 2.20, P77 2.20, Cl103 2.44, Cl104 2.44"}, "bonds_that_tie_it_to_the_surface_Å": {"Cu76": "none"}, "ligands'_bonds_to_metal_atoms_Å": ["PMe₃: P77–Cu76 2.20", "PMe₃: P90–Cu76 2.20", "Cl: Cl103–Cu60 2.49, Cl103–Cu64 2.44, Cl103–Cu65 2.52, Cl103–Cu76 2.44", "Cl: Cl104–Cu54 2.51, Cl104–Cu55 2.42, Cl104–Cu59 2.51, Cl104–Cu76 2.44"], "rise_from_its_starting_place_Å": 1.69, "bader_charges_e": {"Cu76": 0.39, "P77": 1.77, "P90": 1.77, "Cl103": -0.62, "Cl104": -0.62, "sum over the ligands": -0.88}, "work_function_eV": 3.12, "d_band_centres_from_the_fermi_level_eV": {"Cu76": -2.43}, "dipole_e_Å": 1.31, "positions_Å": "Cu54 7.51 -0.02 10.09; Cu55 10.10 -0.03 10.11; Cu59 8.77 2.20 10.09; Cu60 11.37 2.17 10.09; Cu64 10.05 4.38 10.12; Cu65 12.63 4.38 10.09; Cu76 10.07 2.16 13.60; P77 11.70 0.88 14.33; C78 11.86 0.75 16.15; C79 11.62 -0.86 13.81; C80 13.37 1.38 13.82; H81 10.94 0.35 16.57; H82 12.02 1.74 16.57; H83 12.69 0.10 16.43; H84 12.45 -1.44 14.24; H85 11.69 -0.91 12.72; H86 10.67 -1.31 14.10; H87 14.13 0.71 14.24; H88 13.57 2.40 14.14; H89 13.44 1.35 12.73; P90 8.44 3.45 14.32; C91 8.27 3.57 16.14; C92 8.53 5.19 13.82; C93 6.76 2.97 13.79; H94 7.44 4.22 16.42; H95 9.19 3.96 16.56; H96 8.09 2.57 16.56; H97 7.70 5.77 14.23; H98 8.50 5.25 12.73; H99 9.48 5.62 14.14; H100 6.71 3.01 12.70; H101 6.55 1.94 14.10; H102 6.01 3.64 14.21; Cl103 11.27 3.65 12.09; Cl104 8.87 0.67 12.08"}, {"state": "PMe₃", "formula": "PC₃H₉", "bader_charges_e": {"P1": 1.6}}, {"state": "the surface without its Cu atom", "formula": "Cu₇₅", "work_function_eV": 4.79, "dipole_e_Å": 0.0}, {"state": "CuCl₂(PMe₃)₂", "formula": "CuP₂C₆H₁₈Cl₂", "bonded_neighbours_Å": {"Cu1": "Cl2 2.25, Cl3 2.25, P17 2.26, P4 2.26"}, "bader_charges_e": {"Cu1": 0.68, "Cl2": -0.64, "Cl3": -0.64, "P4": 1.84, "P17": 1.84}, "moments_muB": {"molecule": 1.0, "Cu1": 0.46, "Cl2": 0.15, "Cl3": 0.15}, "homo_lumo_gap_eV": {"r²SCAN+rVV10": 1.05}, "positions_Å": "Cu1 8.24 10.52 9.21; Cl2 6.95 9.95 7.46; Cl3 8.29 11.11 11.38; P4 8.70 8.36 9.69; C5 10.00 8.03 10.93; C6 7.20 7.64 10.42; C7 9.10 7.26 8.31; H8 10.03 6.97 11.19; H9 9.79 8.63 11.81; H10 10.97 8.33 10.53; H11 7.36 6.59 10.68; H12 6.39 7.73 9.70; H13 6.94 8.21 11.31; H14 8.33 7.37 7.55; H15 10.06 7.54 7.87; H16 9.15 6.22 8.64; P17 8.40 12.66 8.52; C18 8.69 12.96 6.75; C19 6.79 13.44 8.84; C20 9.59 13.73 9.37; H21 7.96 12.38 6.18; H22 9.69 12.62 6.49; H23 8.59 14.02 6.51; H24 6.79 14.49 8.53; H25 6.02 12.90 8.29; H26 6.58 13.37 9.91; H27 9.43 13.64 10.44; H28 9.47 14.77 9.06; H29 10.61 13.40 9.14"}, {"state": "HCl", "formula": "HCl", "bonded_neighbours_Å": {"H1": "Cl2 1.28"}, "bader_charges_e": {"H1": 0.29, "Cl2": -0.29}}, {"state": "H₂", "formula": "H₂", "bonded_neighbours_Å": {"H1": "H2 0.74"}, "bader_charges_e": {"H1": 0.0, "H2": 0.0}}]}, "notes_on_the_results": {"doubts": ["In the surface with 2 Cl and 1 PMe₃ on its Cu atom a ligand lies over 0.3 Å nearer to a terrace atom than to the adatom. No form that DFT relaxed kept to that limit, so it was waived."]}, "run_times": ["r²SCAN+rVV10 relaxation in our DFT code, with the learned potential PET-MAD choosing the steps, 8 runs (75 to 104 atoms): 190 to 1,105 s each on 16 vCPUs (AMD EPYC, Intel Xeon).", "r²SCAN+rVV10 single point in our DFT code, with a search for lower electronic states, 8 runs (75 to 104 atoms): 1,179 to 1,519 s each on 16 vCPUs (AMD EPYC, Intel Xeon).", "rev-vdW-DF2 single point in our DFT code, with a search for lower electronic states, 4 runs (75 to 104 atoms): 421 to 575 s each on 16 vCPUs (AMD EPYC, Intel Xeon).", "RPBE single point in our DFT code, with a search for lower electronic states, 4 runs (75 to 104 atoms): 317 to 427 s each on 16 vCPUs (AMD EPYC, Intel Xeon).", "search for low forms with the learned potential PET-MAD and D3(BJ), 5 runs (75 to 104 atoms): 956 to 1,814 s each on 16 vCPUs (AMD EPYC, Intel Xeon).", "anneals by molecular dynamics, and relaxations with a learned potential, and not DFT, 3 runs (75 to 104 atoms): 57 to 126 s each on one shared H100.", "search for a molecule's low forms with the learned potential OrbMol-v2, 4 runs (2 to 29 atoms): 9 to 104 s each on 8 vCPUs (AMD EPYC).", "r²SCAN+rVV10 relaxation of a molecule in our DFT code, with the learned potential OrbMol-v2 choosing the steps, 4 runs (2 to 29 atoms): 10 to 258 s each on 16 vCPUs (AMD EPYC).", "r²SCAN+rVV10 single point of a molecule in our DFT code, with a search for lower electronic states, 3 runs (2 to 13 atoms): 37 to 38 s each on 8 vCPUs (AMD EPYC).", "rev-vdW-DF2 single point of a molecule in our DFT code, with a search for lower electronic states, 3 runs (2 to 13 atoms): 16 to 22 s each on 8 vCPUs (AMD EPYC).", "RPBE single point of a molecule in our DFT code, with a search for lower electronic states, 3 runs (2 to 13 atoms): 8 to 13 s each on 8 vCPUs (AMD EPYC).", "r²SCAN+rVV10 single point of a molecule in our DFT code, with a search for lower electronic states (29 atoms): 183 s on 16 vCPUs (AMD EPYC).", "rev-vdW-DF2 single point of a molecule in our DFT code, with a search for lower electronic states (29 atoms): 94 s on 16 vCPUs (AMD EPYC).", "RPBE single point of a molecule in our DFT code, with a search for lower electronic states (29 atoms): 59 s on 16 vCPUs (AMD EPYC).", "r²SCAN+rVV10 single point of the bulk crystal in our DFT code, with a search for lower electronic states (1 atoms): 5 s on 16 vCPUs (AMD EPYC).", "rev-vdW-DF2 single point of the bulk crystal in our DFT code, with a search for lower electronic states (1 atoms): 6 s on 16 vCPUs (AMD EPYC).", "RPBE single point of the bulk crystal in our DFT code, with a search for lower electronic states (1 atoms): 5 s on 16 vCPUs (AMD EPYC)."]}